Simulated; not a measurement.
{"material": "amorphous Ga₃₆Sn₃₅Zn₂₉ oxide", "family": "amorphous oxide semiconductors", "design": {"base": "Sn", "second": "Ga", "second_percent": 36, "third": "Zn", "third_percent": 29, "fourth": null, "fourth_percent": 0}, "nominal_atomic_percent": {"Ga": 14.23, "O": 60.47, "Sn": 13.83, "Zn": 11.46}, "method": "One cell of this glass, which learned potentials quenched from the melt and DFT then relaxed. One cell's values scatter about the glass's. Springs kept the hot anions from pairing. So fast a quench leaves more disorder than a real glass has, and the composition may really crystallise or unmix. VASP then calculated the cells in r²SCAN+rVV10 at one k-point, without spin. A cell counts as relaxed if no force is over 0.15 eV/Å. A learned potential proposes how the ions follow a strain or a field, and directions in which it slides are pinned. That can leave one cell's modulus a fifth too high. The moduli are Voigt's averages, an upper bound. Neighbours are counted within 1.32 times the cation's usual distance to its three nearest anions, and their means are over the cations. The mean bond length averages each kind of bond's median. The formation energy is from the elements' crystals and molecules, whose runs had their own cutoff and k-meshes, with no correction. The electrons' responses are plain r²SCAN's. The spectrum is of independent electrons on a finer mesh, with the empty bands raised by HSE06's shift. Tauc's line is fitted where α is 30,000 to 200,000 per cm, and no gap is given where it ends well below the cells' lowest transitions. The index is at 633 nm, from ε∞ in a finite field, with that spectrum's dispersion.", "check_against_measurements": {"summary": "Against measurements on dense films and bulk glasses of oxides and oxynitrides, this method's mean error, and its root-mean-square error in a change, were: density 1% low and 5% (45 cases); Young's modulus 18% low and 21% (29 cases); index 1% high and 3% (34 cases); dielectric constant κ 3% low and 37% (76 cases); Tauc gap 13% low and 23% (31 cases, and 1 with no value). Over amorphous materials of all sorts, they were 1% high and 2% for 50 bond lengths, and 1% high and 13% for 53 coordination numbers. No formation energy or thermal conductivity was compared.", "properties": {"density": {"bar": "met", "least_change_taken_as_resolved": "12%"}, "Young's modulus": {"bar": "missed, with an error in a change of 21% (23% among films), against a bar of 11% and 64% for predicting no change", "least_change_taken_as_resolved": "26%"}, "refractive index": {"bar": "missed, with an error in a change of 4.1% among films, against a bar of 3.5% and 19% for predicting no change", "least_change_taken_as_resolved": "7%"}, "dielectric constant κ": {"bar": "missed, with an error in a change of 37% (45% among films), against a bar of 15% and 90% for predicting no change", "least_change_taken_as_resolved": "57%"}, "mean bond length": {"bar": "missed, with an error in a change of 2.7% among films, against a bar of 2% and 22% for predicting no change", "least_change_taken_as_resolved": "4%"}, "mean coordination number": {"bar": "missed, with an error in a change of 13% (15% among films), against a bar of 10% and 69% for predicting no change", "least_change_taken_as_resolved": "17%"}}}, "atoms_in_the_cell": {"Ga": 14, "O": 58, "Sn": 13, "Zn": 11}, "density_g_per_cm3": 5.734, "youngs_modulus_gpa": 113.427, "mean_coordination": 4.868, "mean_bond_length_angstrom": 1.986, "formation_energy_ev_per_atom": -1.808, "bulk_modulus_gpa": 102.892, "shear_modulus_gpa": 43.086, "failures": [], "structure_from_the_learned_potential": {"cubic_cell_side_angstrom": 10.65, "positions_angstrom": {"Ga": [[7.547, 8.813, 4.267], [10.258, 10.589, 4.792], [7.055, 4.491, 7.747], [1.619, 6.823, 10.531], [4.954, 2.045, 7.971], [1.936, 5.917, 2.98], [6.554, 4.194, 4.759], [3.576, 9.721, 7.333], [10.284, 4.837, 1.008], [4.305, 7.929, 2.601], [1.909, 10.47, 2.499], [0.636, 5.729, 5.763], [7.885, 6.206, 2.667], [6.745, 0.932, 2.778]], "O": [[5.134, 8.175, 1.042], [2.85, 8.903, 2.945], [3.786, 3.674, 0.723], [5.552, 2.016, 9.652], [2.327, 8.582, 0.057], [6.418, 5.063, 3.077], [6.696, 5.429, 6.117], [9.515, 2.086, 9.727], [6.421, 2.784, 7.033], [0.068, 4.204, 4.922], [8.393, 7.169, 4.159], [1.053, 4.874, 10.101], [8.468, 10.291, 5.093], [8.943, 4.431, 7.508], [0.266, 7.281, 9.276], [7.607, 9.753, 2.717], [3.728, 6.137, 2.516], [2.065, 1.979, 9.547], [4.793, 3.676, 4.601], [1.277, 5.083, 7.444], [4.155, 0.808, 6.864], [3.704, 9.223, 5.501], [6.265, 4.956, 9.316], [0.627, 0.201, 1.055], [5.476, 2.457, 2.305], [6.305, 8.829, 9.745], [9.162, 4.909, 2.484], [7.705, 7.233, 1.122], [7.932, 2.966, 4.882], [7.808, 6.88, 8.211], [7.033, 0.172, 7.76], [1.524, 6.73, 4.545], [8.549, 10.391, 10.639], [0.884, 6.267, 1.54], [5.638, 7.894, 3.864], [0.49, 9.74, 3.46], [5.909, 0.178, 1.281], [2.311, 2.895, 6.08], [3.793, 6.11, 6.188], [9.246, 1.471, 6.891], [10.431, 1.747, 4.292], [3.432, 6.428, 9.673], [3.072, 0.579, 1.069], [6.864, 8.323, 5.993], [2.635, 1.107, 3.753], [4.94, 8.307, 7.739], [10.166, 6.877, 6.706], [9.034, 9.263, 7.914], [3.692, 10.192, 9.183], [2.383, 4.07, 3.149], [8.328, 1.784, 2.287], [0.444, 10.371, 8.805], [6.055, 0.749, 4.53], [0.173, 3.03, 1.454], [0.664, 9.689, 6.028], [2.281, 8.323, 7.686], [9.114, 5.187, 10.278], [3.922, 3.664, 8.044]], "Sn": [[1.516, 2.694, 4.32], [10.233, 5.48, 8.656], [4.679, 1.64, 0.655], [7.404, 1.19, 6.003], [7.088, 9.186, 0.888], [0.288, 8.642, 7.695], [9.646, 1.334, 0.895], [7.08, 8.744, 7.943], [4.506, 4.221, 2.65], [1.906, 0.006, 10.118], [4.246, 8.348, 9.908], [9.063, 0.487, 8.678], [4.966, 7.604, 5.728]], "Zn": [[9.609, 3.189, 6.163], [9.206, 3.19, 3.346], [8.272, 6.652, 6.141], [1.813, 3.234, 0.339], [2.77, 6.431, 7.794], [1.793, 8.707, 4.666], [4.448, 4.587, 9.71], [4.127, 0.609, 4.894], [7.49, 6.245, 10.091], [2.009, 3.008, 7.966], [3.815, 4.18, 6.147]]}}, "structure_relaxed_by_dft": {"cubic_cell_side_angstrom": 10.646, "positions_angstrom": {"Ga": [[7.539, 8.814, 4.272], [10.255, 10.575, 4.784], [7.038, 4.526, 7.747], [1.618, 6.831, 10.536], [4.956, 2.037, 7.971], [1.94, 5.913, 2.976], [6.542, 4.192, 4.764], [3.586, 9.704, 7.324], [10.282, 4.836, 1.005], [4.32, 7.922, 2.604], [1.905, 10.459, 2.491], [0.651, 5.724, 5.76], [7.879, 6.207, 2.674], [6.737, 0.937, 2.781]], "O": [[5.137, 8.173, 1.034], [2.862, 8.9, 2.941], [3.776, 3.662, 0.722], [5.576, 2.018, 9.653], [2.332, 8.593, 0.057], [6.411, 5.057, 3.07], [6.658, 5.467, 6.105], [9.496, 2.1, 9.726], [6.418, 2.802, 7.025], [0.068, 4.208, 4.905], [8.407, 7.168, 4.169], [1.043, 4.873, 10.097], [8.461, 10.294, 5.1], [8.926, 4.454, 7.486], [0.264, 7.292, 9.275], [7.613, 9.759, 2.717], [3.737, 6.126, 2.512], [2.058, 1.971, 9.534], [4.782, 3.663, 4.595], [1.267, 5.066, 7.454], [4.162, 0.797, 6.857], [3.73, 9.187, 5.497], [6.245, 4.974, 9.326], [0.623, 0.206, 1.046], [5.467, 2.445, 2.305], [6.318, 8.83, 9.74], [9.163, 4.914, 2.487], [7.71, 7.244, 1.13], [7.931, 2.967, 4.879], [7.811, 6.872, 8.207], [7.025, 0.183, 7.759], [1.541, 6.735, 4.547], [8.55, 10.389, 10.63], [0.876, 6.276, 1.546], [5.656, 7.872, 3.867], [0.475, 9.712, 3.442], [5.902, 0.17, 1.271], [2.291, 2.882, 6.077], [3.778, 6.087, 6.192], [9.246, 1.483, 6.893], [10.423, 1.738, 4.279], [3.427, 6.424, 9.69], [3.075, 0.577, 1.068], [6.856, 8.336, 6.0], [2.631, 1.099, 3.751], [4.942, 8.273, 7.752], [10.176, 6.882, 6.708], [9.034, 9.265, 7.905], [3.707, 10.191, 9.183], [2.385, 4.062, 3.145], [8.311, 1.804, 2.271], [0.443, 10.372, 8.802], [6.051, 0.744, 4.536], [0.173, 3.025, 1.467], [0.688, 9.699, 6.032], [2.284, 8.314, 7.698], [9.097, 5.188, 10.271], [3.912, 3.654, 8.049]], "Sn": [[1.511, 2.686, 4.311], [10.214, 5.497, 8.651], [4.681, 1.635, 0.647], [7.399, 1.201, 6.003], [7.093, 9.191, 0.888], [0.292, 8.646, 7.692], [9.637, 1.334, 0.897], [7.087, 8.745, 7.942], [4.501, 4.209, 2.648], [1.912, 0.003, 10.111], [4.25, 8.341, 9.899], [9.062, 0.494, 8.674], [4.985, 7.556, 5.738]], "Zn": [[9.612, 3.203, 6.159], [9.208, 3.193, 3.341], [8.284, 6.651, 6.13], [1.808, 3.226, 0.332], [2.765, 6.41, 7.803], [1.802, 8.708, 4.66], [4.431, 4.587, 9.713], [4.121, 0.587, 4.886], [7.472, 6.255, 10.108], [1.991, 3.023, 7.962], [3.81, 4.154, 6.148]]}}, "run_times": ["melt and quench on the learned potential PET-MAD-S 1.6 (with VASP's single points, to correct its pressure), 6 runs (96 to 101 atoms): 2,341 to 7,538 s each on 16 vCPUs (AMD EPYC, Intel Xeon).", "r²SCAN+rVV10 relaxation in VASP, 6 runs (96 to 101 atoms): 611 to 4,008 s each on 16 vCPUs (AMD EPYC).", "r²SCAN response to a field in VASP, 4 runs (96 to 101 atoms): 1,414 to 3,618 s each on 16 vCPUs (AMD EPYC, Intel Xeon).", "r²SCAN+rVV10 force constants in VASP, 4 runs (96 to 101 atoms): 1,345 to 2,418 s each on 16 vCPUs (AMD EPYC).", "r²SCAN+rVV10 elastic constants in VASP, 6 runs (96 to 101 atoms): 2,230 to 3,663 s each on 16 vCPUs (AMD EPYC).", "HSE06 levels in VASP, 4 runs (96 to 101 atoms): 376 to 675 s each on 16 vCPUs (AMD EPYC).", "r²SCAN optical spectrum in VASP, 4 runs (96 to 101 atoms): 2,043 to 3,478 s each on 16 vCPUs (AMD EPYC)."]}